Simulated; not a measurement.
{"formula": "CsAlP2S7", "space_group": "C2", "property": "spin–orbit splittings at the band edges", "method": {"name": "r²SCAN with spin–orbit coupling", "program": "dft", "known_error": "In our tests on 11 semiconductors with no atom heavier than tellurium, r²SCAN's split-off energies were typically 5% under the measured ones (in Carrier and Wei, arXiv:cond-mat/0403409), while its gaps are usually too narrow, and its spin splittings have had only one test against measurement (Sakano et al., arXiv:1205.3005)."}, "notes": ["The bands, and so the gap, were made self-consistent with spin–orbit coupling, with no atom moved.", "Coordinates of k are in the reciprocal axes of the conventional cell.", "The remaining notes are on the crystal's structure and ground state.", "The gap in r²SCAN+rVV10 is typically 20 to 30% too narrow, by our tests."], "values": {"r²SCAN_gap_without_the_coupling_eV": 2.96, "r²SCAN_gap_with_the_coupling_eV": 2.96, "valence_top_at": "Γ", "conduction_bottom_at": "near k = (0.23, 0.52, −0.25)", "valence_spin_splitting_meV": 0, "valence_spin_splitting_coefficient_α_eV_Å": "under 0.05", "conduction_spin_splitting_meV": 3}, "structure": {"cell": {"a": 8.589, "b": 9.543, "c": 6.723, "beta": 97.31}, "sites": [["Cs", "2a", 0, 0, 0], ["Al", "2b", 0, 0.5884, 0.5], ["P", "4c", 0.2006, 0.239, 0.5737], ["S", "2b", 0, 0.1062, 0.5], ["S", "4c", 0.1389, 0.4125, 0.7166], ["S", "4c", 0.1596, 0.6158, 0.233], ["S", "4c", 0.1842, 0.7603, 0.6681]], "relaxed_in": "r²SCAN+rVV10", "starting_structure": "a calculated one from the Open Quantum Materials Database"}, "ground_state": {"method": "r²SCAN+rVV10", "program": "dft", "energy_above_hull_meV_per_atom": 0, "magnetic_order": "none"}, "notes_on_the_results": {"notes": ["Without the coupling, neither edge is a threefold level that lies clear of the other bands, so no split-off energy is given.", "Spins at the valence edge: the band's two branches lie within 1 meV of each other. Near Γ they have no splitting that is linear in k, or one with a coefficient under 0.05 eV Å. The fit gives about 0.038, which is too small to be resolved here.", "Spins at the conduction edge: the band's two branches lie 3.4 meV apart. The edge is a valley away from the k-points at which time reversal makes them meet, so it has no linear coefficient."]}, "run_times": {"this_property": ["r²SCAN single point, 2 runs (11 atoms): 9 s (36 k-points) and 23 s (150 k-points) on 4 vCPUs (Intel Xeon).", "r²SCAN single point with band energies (11 atoms, 36 k-points, bands at 84 k-points): 7 s on 16 vCPUs (AMD EPYC).", "r²SCAN single point with band energies, 2 runs (11 atoms, 36 k-points): 12 s (bands at 21 k-points) and 15 s (bands at 15 k-points) on 4 vCPUs (Intel Xeon).", "r²SCAN+SOC single point with band energies (11 atoms, 36 k-points, with a search for the band edges over many further k-points): 26 s on 16 vCPUs (AMD EPYC).", "Together these used 13 vCPU-minutes."]}}